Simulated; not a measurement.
{"formula": "VP2O7", "space_group": "Fdd2", "property": "orbital make-up of the electronic states", "method": {"name": "r²SCAN+U (U = 1 eV on V), with Löwdin's projections of the states", "program": "our DFT code", "known_error": "In our tests on eleven compounds of Cr to Ni, VASP's U, which acts on other orbitals than our DFT code's, gave the d states 1 to 9 points more of the valence edge, in one made the lowest empty state another band's, and moved the d states' centre up by up to 0.4 eV and the anion's p down by up to 0.6 in the five where those were compared, while another choice of orbitals often changes a share by 10 to 60% of itself."}, "notes": ["Our DFT code projects the states on free atoms' orbitals, made orthogonal by Löwdin's method, and our own script averages over energy, so counts and shares are approximate.", "A shell's centre is the mean energy of the middle 80% of its filled states, over all its element's atoms, and its marks are the means around their 10% and 90% points. Its count includes its share of the bonds, so a formally empty shell has one too.", "Energies are from the valence-band top, and states are counted down to −12 eV. A shell may have gaps between its marks, so its centre is a mean and needn't be a level. Weight in a distant band can pull a mark far out, and the centre too.", "The U lowers the filled states of the shell that it acts on and raises the empty ones, so these figures depend on its size.", "The shares of the highest filled and the lowest empty state are means over any states that are degenerate with them. Those within 0.3 eV can differ, since a flatter band nearby can outweigh that state.", "The rest of the states lies in shells that aren't named, such as most elements' outer s, or in no orbital, as between the atoms. Most metals' empty p shells aren't projected on, so their neighbours' counts and shares take in part of that weight.", "The remaining notes are on the crystal's structure and ground state.", "r²SCAN+U can choose the wrong magnetic order, or give one to a crystal that really has none.", "A U can give moments to a compound with one d electron that really has none, as it does the metal SrVO₃, and VO₂, whose ions really pair."], "caution": "Some of these results are doubtful; see the notes after them.", "structure": {"cell": {"a": 15.522, "b": 15.589, "c": 4.246}, "sites": [["V", "8a", 0, 0, 0], ["P", "16b", 0.0448, 0.2055, 0.2258], ["O", "8a", 0, 0, 0.6271], ["O", "16b", 0.029, 0.1222, 0.07], ["O", "16b", 0.0292, 0.2816, 0.9807], ["O", "16b", 0.1201, 0.4721, 0.6254]], "relaxed_in": "r²SCAN+U (U = 1 eV on V)", "starting_structure": "a calculated one from the Open Quantum Materials Database"}, "values": {"filled_shells": {"V 3d": {"electrons_per_atom": 3.0, "centre_eV": -3.19, "lower_mark_eV": -6.6, "upper_mark_eV": 0.0}, "P 3p": {"electrons_per_atom": 1.0, "centre_eV": -7.22, "lower_mark_eV": -10.8, "upper_mark_eV": -3.6}, "O 2p": {"electrons_per_atom": 4.8, "centre_eV": -4.46, "lower_mark_eV": -8.1, "upper_mark_eV": -2.4}}, "shares_within_0.3_eV_of_the_valence_band_top_percent": {"V 3d": 75, "O 2p": 21, "P 3p": 2, "the rest": 2}, "shares_within_0.3_eV_of_the_conduction_band_bottom_percent": {"V 3d": 68, "O 2p": 27, "P 3p": 1, "the rest": 4}, "shares_of_the_highest_filled_state_percent": {"V 3d": 74, "O 2p": 23, "P 3p": 2, "the rest": 2}, "shares_of_the_lowest_empty_state_percent": {"V 3d": 70, "O 2p": 27, "P 3p": 1, "the rest": 3}}, "ground_state": {"method": "r²SCAN+U", "program": "our DFT code", "energy_above_hull_meV_per_atom": 28, "magnetic_order": "antiferromagnetic"}, "notes_on_the_results": {"notes": ["What a shell has below the lowest energy that is counted, as in the 2s bands of N, O and F, is left out, so its count can be short. That limit may run through a band here, so the marks and centres of P 3p may depend on it.", "The remaining notes are on the crystal's structure and ground state.", "The crystal lies 28 meV per atom above another structure of this formula, one from Alexandria in space group P-1.", "The electrons with a U may settle in several states, and this is the lowest that a search found in this cell."]}, "run_times": {"this_property": ["Our DFT code, r²SCAN+U single point with density of states (20 atoms, 7×7×7 k-mesh, 14×14×14 k-mesh for the density of states, spin-polarised): 5.4 min on 16 vCPUs (AMD EPYC)."]}}